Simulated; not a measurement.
{"property": "binding energies and charge levels of a defect pair", "host": "α-quartz SiO₂", "formula": "SiO2", "space_group": "P3_221", "defect": "Al on a site of Si next to an interstitial H", "symbol": "Al_Si–H_i", "method": "The defects' values and the gaps are calculated by DFT, and not measured. The main ones are the hybrid HSE06's, with PBE0's and r²SCAN's beside them where those were obtained. The program is the DFT code, a plane-wave PAW code, at 420 eV, with one mean-value k-point in each supercell. In every functional the cell is held at r²SCAN's lattice, and the host's sites and the distances between them are r²SCAN's. At each charge r²SCAN relaxed many starts in the small cell (sites, bonds made or broken, spins and random moves), and the best of those in the main cell. HSE06 then relaxed the best few at the charges that might be stable, with further starts where a carrier might settle on one atom. PBE0, whose gap is wider, relaxed HSE06's lowest states again. Charged cells have Kumagai and Oba's correction (Phys. Rev. B 89, 195205), by our own code, with the static permittivity. Band edges are the perfect crystal's in the same functional, a hybrid's from a coarse mesh plus r²SCAN's change to a fine one, and they aren't shifted to the measured gap. As a check of the size, r²SCAN's lowest structures were relaxed again in the large cell. There is no spin–orbit coupling, dispersion term or vibrational energy. Each run's spin is collinear and fixed. Open shells with no net spin were tried only on dangling bonds in a covalent crystal, or where some moments had turned over by themselves. Holes on separate anions were mostly tried only with parallel spins, so their net spin is undecided.", "known_error": "Against 60 measured levels of pairs, most of them in Si and none a deep one in an oxide, this method's HSE06 missed by 0.09 eV on average and by at most 0.42, so close levels or spins may be in the wrong order, and 14 of the 60 came out metastable or at or beyond a band's edge. Against 18 measured binding energies HSE06 missed by 0.21 eV on average and by at most 0.74, nearly always binding too strongly. Other functionals' values weren't checked against measurements. Levels in wide-gap oxides and nitrides are probably less sure, since they move with the share of exact exchange. The large cell moved about 95% of r²SCAN's levels and bindings by 0.09 eV or less, though it tends to move a layered host's further. Searching 61 defects again, with three times the random moves, found a lower state in HSE06 for 5 of them, by 0.2 to 0.5 eV, and at 7 of 183 stable charges.", "definitions": "The two parts are nearest neighbours of their kinds of site, and an interstitial lies beside its partner or on an atom beside it. A binding energy is the separate parts' energy less the pair's, so it's positive where they attract. At a fixed charge the parts share it in the cheapest way that their counted states allow, which may leave a hole (h⁺) or an electron (e⁻) to the crystal. At a given Fermi level each has its own stable charge, and electrons come and go at that level. A neutral defect is the lowest of its neutral state and its charged ones with their carriers given to the crystal, at the band's edge or self-trapped. Each charge has the lowest sites, shape and spin that were found for it, so a level may join states on unlike sites. Levels are thermodynamic. Stable charges, structures and unlabelled values are HSE06's. A level at or just beyond an edge is of a localised state, and may lie inside the real gap, above all where HSE06's is too narrow. Another functional's values are for the same charges, from its own valence band, and may lie outside its own gap. They're left out where no such state was obtained in it, or its lowest isn't counted. A state isn't counted if a carrier has over 30% of its weight spread on the far half of the atoms, so shallow, hydrogen-like levels are missing, and such a donor or acceptor shows as charged across the gap. Nor is one in which the host breaks down at an extreme charge, by joining its anions with more holes than the parts bring or by further atoms leaving their sites, though most that have a milder charge's shape do count, as do most pairs with v_O at +2. Such states weren't searched in full. A state's energy is its cell's less the perfect cell's, with its electrons exchanged at the valence band's top and no reservoir for its atoms. Its nearest atoms are in Å from its middle. An atom's moment is the spin in its share of the cell, which can be a neighbour's dangling bond's. A small v is a vacancy.", "notes_with_values_in_HSE06_unless_they_name_another_method": ["Some of these results are doubtful; see the notes after them."], "band_gap_eV": {"HSE06": 7.78, "PBE0": 8.55, "r2SCAN": 6.6}, "binding_energies": {"at_fixed_charge": [{"reaction": "Al_Si(0) + H_i(+1) → Al_Si–H_i(+1)", "binding_eV": {"HSE06": 0.64, "PBE0": 0.63, "r2SCAN": 0.77, "r2SCAN_in_the_large_cell": 0.78}}, {"reaction": "Al_Si(-1) + H_i(+1) → Al_Si–H_i(0)", "binding_eV": {"HSE06": 1.79, "PBE0": 1.78, "r2SCAN": 1.76, "r2SCAN_in_the_large_cell": 1.75}}, {"reaction": "Al_Si(-1) + H_i(-1) → Al_Si–H_i(-2)", "binding_eV": {"HSE06": -1.08, "PBE0": -1.08, "r2SCAN": -1.06, "r2SCAN_in_the_large_cell": -1.04}}], "by_fermi_level_in_HSE06": [{"fermi_level": "the valence band's top", "reaction": "Al_Si(+1) + H_i(+1) + e⁻ → Al_Si–H_i(+1)", "binding_eV": {"HSE06": 0.46}}, {"fermi_level": "mid-gap", "reaction": "Al_Si(-1) + H_i(+1) → Al_Si–H_i(0)", "binding_eV": {"HSE06": 1.79}}, {"fermi_level": "the conduction band's bottom", "reaction": "Al_Si(-1) + H_i(-1) → Al_Si–H_i(-2)", "binding_eV": {"HSE06": -1.08}}], "between_neutral_defects_in_HSE06": {"binding_eV": {"HSE06": 6.04}, "with_their_carriers_in_the_crystal": []}}, "stable_charges_in_HSE06": [1, 0, -2], "charge_transition_levels": [{"transition": "(+1/0)", "above_valence_band_eV": {"HSE06": 0.18, "PBE0": 0.55, "r2SCAN": -0.14, "r2SCAN_in_the_large_cell": -0.12}, "below_conduction_band_in_HSE06_eV": 7.6}, {"transition": "(0/-2)", "above_valence_band_eV": {"HSE06": 6.56, "PBE0": 6.95, "r2SCAN": 5.62, "r2SCAN_in_the_large_cell": 5.61}, "below_conduction_band_in_HSE06_eV": 1.22}], "levels_of_metastable_charges_between": [{"transition": "(0/-1)", "above_valence_band_eV": {"HSE06": 7.29, "r2SCAN": 6.23}, "below_conduction_band_in_HSE06_eV": 0.49}, {"transition": "(-1/-2)", "above_valence_band_eV": {"HSE06": 5.83, "r2SCAN": 5.0}, "below_conduction_band_in_HSE06_eV": 1.96}], "parts_alone": {"Al_Si": {"stable_charges_in_HSE06": [1, 0, -1], "charge_transition_levels": [{"transition": "(+1/0)", "above_valence_band_eV": {"HSE06": 0.18, "PBE0": 0.56, "r2SCAN": -0.19, "r2SCAN_in_the_large_cell": -0.17}, "below_conduction_band_in_HSE06_eV": 7.6}, {"transition": "(0/-1)", "above_valence_band_eV": {"HSE06": 1.32, "PBE0": 1.71, "r2SCAN": 0.85, "r2SCAN_in_the_large_cell": 0.85}, "below_conduction_band_in_HSE06_eV": 6.46}]}, "H_i": {"stable_charges_in_HSE06": [1, -1], "charge_transition_levels": [{"transition": "(+1/-1)", "above_valence_band_eV": {"HSE06": 5.12, "PBE0": 5.52, "r2SCAN": 4.2, "r2SCAN_in_the_large_cell": 4.21}, "below_conduction_band_in_HSE06_eV": 2.66}], "levels_of_metastable_charges_between": [{"transition": "(+1/0)", "above_valence_band_eV": {"HSE06": 5.57, "PBE0": 5.96, "r2SCAN": 4.54, "r2SCAN_in_the_large_cell": 4.53}, "below_conduction_band_in_HSE06_eV": 2.21}, {"transition": "(0/-1)", "above_valence_band_eV": {"HSE06": 4.68, "PBE0": 5.08, "r2SCAN": 3.87, "r2SCAN_in_the_large_cell": 3.89}, "below_conduction_band_in_HSE06_eV": 3.11}]}}, "states": [{"method": "HSE06", "charge": 2, "stable_for_fermi_levels_eV": null, "net_spin_μB": 2, "structure": "One Al lies on a 4-fold site of Si, with 4 O at 1.66 to 1.83 Å. One H lies between the sites, with 1 O at 0.99 Å. Those two atoms are 2.35 Å apart. Its largest moments, in μB, are 0.77 on O, 0.48 on O and 0.23 on O.", "energy_eV": {"HSE06": 83.226}, "of_which_Kumagai_Oba_correction_eV": 1.293}, {"method": "HSE06", "charge": 1, "stable_for_fermi_levels_eV": [0.0, 0.18], "net_spin_μB": 1, "structure": "One Al lies on a 4-fold site of Si, with 4 O at 1.66 to 1.83 Å. One H lies between the sites, with 1 O at 0.98 Å. Those two atoms are 2.39 Å apart. Its largest moments, in μB, are 0.61 on O and 0.23 on O.", "energy_eV": {"HSE06": 82.455}, "of_which_Kumagai_Oba_correction_eV": 0.355, "nearest_atoms": ["Al 0.53 0.93 -0.54", "H -0.53 -0.93 0.54", "O -0.56 0.05 0.64", "O -0.16 2.36 -1.04", "O 0.87 -0.30 -1.65", "O 2.11 1.10 0.24", "O -0.48 -2.95 0.26"], "next_state_found": {"method": "HSE06", "higher_by_eV": {"HSE06": 0.14}, "net_spin_μB": 1, "structure": "One Al lies on a 4-fold site of Si, with 4 O at 1.66 to 1.82 Å. One H lies between the sites, with 1 O at 0.98 Å. Those two atoms are 2.43 Å apart. Its largest moments, in μB, are 0.46 on O and 0.41 on O."}}, {"method": "HSE06", "charge": 0, "stable_for_fermi_levels_eV": [0.18, 6.56], "net_spin_μB": 0, "structure": "One Al lies on a 4-fold site of Si, with 4 O at 1.69 to 1.89 Å. One H lies between the sites, with 1 O at 0.98 Å. Those two atoms are 2.40 Å apart.", "energy_eV": {"HSE06": 82.633}, "of_which_Kumagai_Oba_correction_eV": 0, "nearest_atoms": ["Al 0.59 0.91 -0.52", "H -0.59 -0.91 0.52", "O -0.60 0.05 0.67", "O 2.04 1.13 0.32", "O -0.20 2.35 -0.95", "O 0.59 -0.29 -1.72", "O -0.54 -2.99 0.32", "Si -2.04 0.55 1.38"], "next_state_found": {"method": "HSE06", "higher_by_eV": {"HSE06": 0.05}, "net_spin_μB": 0, "structure": "One Al lies on a 4-fold site of Si, with 4 O at 1.69 to 1.87 Å. One H lies between the sites, with 1 O at 0.98 Å. Those two atoms are 2.36 Å apart."}}, {"method": "HSE06", "charge": -1, "stable_for_fermi_levels_eV": null, "net_spin_μB": 1, "structure": "One Al lies on a 4-fold site of Si, with 4 O at 1.73 to 1.74 Å. One H lies between the sites, with 6 O at 2.24 to 2.48 Å, 1 Al at 2.44 Å and 1 Si at 2.53 Å. Those two atoms are 2.44 Å apart. Its largest moments, in μB, are 0.82 on H.", "energy_eV": {"HSE06": 89.924}, "of_which_Kumagai_Oba_correction_eV": 0.358}, {"method": "HSE06", "charge": -2, "stable_for_fermi_levels_eV": [6.56, 7.78], "net_spin_μB": 0, "structure": "One Al lies on a 4-fold site of Si, with 4 O at 1.72 to 1.75 Å. One H lies between the sites, with 1 Si at 1.52 Å. Those two atoms are 2.69 Å apart.", "energy_eV": {"HSE06": 95.75}, "of_which_Kumagai_Oba_correction_eV": 1.413, "nearest_atoms": ["Al -0.03 1.34 0.12", "H 0.03 -1.34 -0.12", "Si 0.77 -1.00 -1.40", "O 0.16 0.52 -1.38", "O 1.53 1.56 0.86", "O -0.71 2.88 -0.32", "O -1.05 0.68 1.37", "O 2.19 -1.62 -0.64"], "next_state_found": {"method": "HSE06", "higher_by_eV": {"HSE06": 0.03}, "net_spin_μB": 0, "structure": "One Al lies on a 4-fold site of Si, with 4 O at 1.73 to 1.75 Å. One H lies between the sites, with 1 Si at 1.53 Å. Those two atoms are 2.55 Å apart."}}], "search": {"charges_tried": [-4, -3, -2, -1, 0, 1, 2], "r2SCAN_relaxations_in_the_small_cell": 363, "r2SCAN_relaxations_in_the_main_cell": 31, "HSE06_relaxations": 18}, "host_crystal": {"lattice": "relaxed in r²SCAN", "primitive_cell_Å": ["4.9208 0.0000 0.0000", "-2.4604 4.2615 0.0000", "0.0000 0.0000 5.4165"], "atoms_Å": ["Si 2.3079 0.0000 3.6110", "Si -1.1539 1.9987 1.8055", "Si 1.3064 2.2628 0.0000", "O -1.0889 3.1153 2.9720", "O 0.3069 1.7608 1.1665", "O 0.7820 3.6469 4.7775", "O 3.2424 0.6146 2.4444", "O 1.3715 1.1462 4.2499", "O 2.7673 2.5007 0.6389"], "static_permittivity_in_r2SCAN_xx_yy_zz": [4.4, 4.4, 4.6], "supercells": {"small": {"atoms": 72, "nearest_image_Å": 10.1}, "main": {"atoms": 144, "nearest_image_Å": 13, "matrix": [[-2, 1, 0], [-2, -3, 0], [2, 1, 2]], "k_point": [0.23, -0.23, -0.25]}, "large": {"atoms": 288, "nearest_image_Å": 16.9}}}, "notes_on_the_results": {"notes_with_values_in_HSE06_unless_they_name_another_method": ["Al_Si–H_i(-2) was, in r²SCAN, 0.39 eV lower with its parts further apart, which isn't counted."]}, "run_times": ["search of many r²SCAN relaxations, four at a time, in the small cell, 10 runs (72 to 73 atoms): 577 to 1,082 s each on 16 vCPUs (AMD EPYC).", "r²SCAN relaxation, in the main cell, 32 runs: 29 to 155 s each on 8 vCPUs (AMD EPYC).", "HSE06 band edges, in the primitive cell (9 atoms): 14 s on 32 vCPUs (AMD EPYC).", "r²SCAN band edges, in the primitive cell, 2 runs (9 atoms): 5 to 16 s each on 32 vCPUs (AMD EPYC).", "HSE06 relaxation, in the main cell, 19 runs: 5 to 19 s each on one H100.", "r²SCAN relaxation, in the large cell: 27 s on 32 vCPUs (AMD EPYC).", "r²SCAN relaxation, in the large cell, 3 runs: 6 to 9 s each on one H100.", "PBE0 relaxation, in the main cell, 4 runs: 5 to 14 s each on one H100.", "PBE0 band edges, in the primitive cell (9 atoms): 12 s on 32 vCPUs (AMD EPYC)."]}